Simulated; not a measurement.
{"formula": "MgGeTe2", "space_group": "R-3m", "property": "point defect", "of": {"defect": "Te vacancy"}, "method": {"name": "DD-RSH-CAM supercell at one k-point, with the atoms held where r²SCAN+rVV10 left them after a search in PBEsol, and corrected for its size", "program": "VASP 6.6.1, with our DFT code for the band gap and the permittivities, and pydefect 0.10.1 for the correction", "known_error": "Seven anion vacancies' levels were 0.2 eV from measured ones on average."}, "notes": ["Charges from +2 to 0 were calculated, in a supercell of 48 atoms whose images lie 11.1 Å apart. There, at one mean-value k-point, away from Γ, VASP relaxed seven defect structures with PBEsol, and then, with r²SCAN+rVV10, the best at each charge that the defect held. A relaxation stops, often at its first step in the second functional, once it is predicted to gain under 4 meV more in the first or 8 meV in the second, and that gain is counted. One that runs out of steps may have up to 50 meV left. The size correction (after Kumagai and Oba) uses a static permittivity of 61 to over 200 by axis."], "caution": "Some of these results are doubtful; see the notes after them.", "structure": {"cell": {"a": 4.226, "c": 20.531}, "sites": [["Mg", "3a", 0, 0, 0], ["Ge", "3b", 0, 0, 0.5], ["Te", "6c", 0, 0, 0.2508]], "relaxed_in": "r²SCAN+rVV10", "starting_structure": "a calculated one from the Alexandria database"}, "values": {"host_band_gap_eV": 0.51, "stable_charges": [2, 0], "further_charges_may_be_stable": true, "transition_levels": [{"charges": "+2/0", "above_valence_band_eV": 0.46, "below_conduction_band_eV": 0.05}]}, "ground_state": {"method": "r²SCAN+rVV10", "program": "our DFT code", "energy_above_hull_meV_per_atom": 80, "magnetic_order": "none"}, "notes_on_the_results": {"notes": ["VASP then ran DD-RSH-CAM on three of the defect's structures and on the perfect cell, with the atoms held. Those are the states that were stable in r²SCAN or might become so, and the hybrid hasn't tested any other charge. The valence-band top is the perfect cell's highest level, moved by r²SCAN's step from its k-point to the true top, and the gap of 0.5 eV is DD-RSH-CAM's by our DFT code. These values leave out spin–orbit coupling, which narrows the ground state's gap by 0.07 eV. DD-RSH-CAM's share of exact exchange falls from 100% at short range to 6% at long range, which is the inverse of the crystal's electronic permittivity, and is half way between at 0.4 Å.", "As the Fermi level rises through the gap, the defect's charge goes from +2 to 0. (+2/0) lies 0.46 eV above the valence-band top and 0.05 eV below the conduction-band bottom. It takes more than one electron at once, but there the charge +1 lies 0.04 eV higher by a hydrogen-like estimate, so near that a negative U isn't shown. No negative state was found to be stable in the gap.", "Counting from the valence-band top, the study from r²SCAN+rVV10's energies, in HSE06's gap of 0.6 eV, has (+2/0) at 0.46 eV. That puts (+2/0) 0.17 eV below HSE06's conduction-band bottom.", "At a charge of +2, its 3 nearest Mg (at first 2.97 Å away) move about 0.25 Å outwards, and its 3 nearest Ge (at first 2.99 Å away) move about 0.15 Å outwards. At a charge of 0, its 3 nearest Mg (at first 2.97 Å away) move about 0.2 Å outwards, and its 3 nearest Ge (at first 2.99 Å away) move about 0.6 Å inwards.", "No run was made at a negative charge, since the search stops where PBEsol shows no level of the defect's own for more electrons, so such a state isn't ruled out.", "The study in r²SCAN has these doubts, which the hybrid hasn't tested. With the Fermi level at the conduction-band bottom, Ge on Te's site and a distant vacancy of Ge together cost 2.5 eV less, so there this vacancy may turn into such a pair.", "The remaining notes are on the crystal's structure and ground state.", "In r²SCAN+rVV10, a gap as narrow as this crystal's is often half the real one, or less."]}, "run_times": {"this_property": ["Our DFT code, r²SCAN DFPT permittivity and Born charges with their ground state (4 atoms, 196 k-points, 784-point k-mesh for the density and further k-points of its own for the field's response): 62 s on 4 vCPUs (Intel Xeon).", "Our DFT code, RPA@r²SCAN dielectric matrix at one q-point with its ground state (4 atoms, 4 k-points, 950 empty bands, 150 eV screening cutoff): 7 s on 16 vCPUs (Intel Xeon).", "Our DFT code, DD-RSH-CAM single point (4 atoms, 196 k-points): 55 s on 16 vCPUs (Intel Xeon).", "Our DFT code, DD-RSH-CAM's screened stand-in single point with band energies (4 atoms, 196 k-points, bands at 7 k-points): 2.4 min on 16 vCPUs (Intel Xeon).", "Our DFT code, r²SCAN single point, 2 runs (4 atoms): 5 s (108 k-points) and 5 s (392 k-points) on 4 vCPUs (AMD EPYC).", "Our DFT code, r²SCAN single point with band energies, 5 runs (4 atoms): from 5 s (242 k-points, bands at 19 k-points) to 9 s (242 k-points, bands at 150 k-points) on 4 vCPUs, summing to 33 s.", "Our DFT code, HSE06 single point with band energies (4 atoms, 196 k-points, bands at 7 k-points): 70 s on 16 vCPUs (Intel Xeon).", "Our DFT code, r²SCAN DFPT Γ-point phonons, permittivity and Born charges with their ground state (4 atoms, 196 k-points, 784-point k-mesh for the density and further k-points of its own for the field's response): 92 s on 4 vCPUs (Intel Xeon).", "Our DFT code, r²SCAN DFPT Γ-point phonons with their ground state (4 atoms, 500 k-points): 17 s on 16 vCPUs (Intel Xeon).", "pydefect, finite-size charge corrections, 8 runs: 2 to 3 s each on 4 vCPUs, summing to 20 s.", "Its runs, timed or not, include those on the perfect crystal, and the semilocal search for the defect's structures."]}}